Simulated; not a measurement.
{"formula": "Ag2F5", "space_group": "P-1", "property": "a calculation that gave no result", "of": {"calculation": "a core-hole calculation", "settings": {"element": "F", "functional": "hse06"}}, "method": {"name": "a core-hole calculation in HSE06, for the crystal as relaxed in r²SCAN", "program": "dft"}, "notes": ["The remaining notes are on the crystal's structure and ground state.", "r²SCAN can choose the wrong magnetic order, or give one to a crystal that really has none."], "caution": "The crystal's structure or ground state is in some doubt; see the notes after the results.", "structure": {"cell": {"a": 4.923, "b": 7.373, "c": 11.178, "alpha": 88.72, "beta": 90.75, "gamma": 105.72}, "sites": [["Ag", "1a", 0, 0, 0], ["Ag", "1b", 0, 0, 0.5], ["Ag", "1c", 0, 0.5, 0], ["Ag", "1g", 0, 0.5, 0.5], ["Ag", "2i", 0.455, 0.2876, 0.2672], ["Ag", "2i", 0.4561, 0.7786, 0.2517], ["F", "2i", 0.0151, 0.6594, 0.6355], ["F", "2i", 0.069, 0.7766, 0.9234], ["F", "2i", 0.1164, 0.6256, 0.1599], ["F", "2i", 0.1639, 0.7304, 0.4079], ["F", "2i", 0.2103, 0.0551, 0.6595], ["F", "2i", 0.3092, 0.1677, 0.9133], ["F", "2i", 0.3439, 0.0497, 0.1845], ["F", "2i", 0.3878, 0.1457, 0.4191], ["F", "2i", 0.4414, 0.4749, 0.6483], ["F", "2i", 0.47, 0.5724, 0.8803]], "relaxed_in": "r²SCAN", "starting_structure": "a measured one from the Crystallography Open Database"}, "ground_state": {"method": "r²SCAN", "program": "dft", "energy_above_hull_meV_per_atom": 0, "magnetic_order": "ferrimagnetic"}, "notes_on_the_results": {"notes": ["The supercell needed more memory than a run is given here.", "The remaining notes are on the crystal's structure and ground state.", "Its opposed Ag moments are equal, as in an antiferromagnet, and it counts as ferrimagnetic only because no symmetry relates their sites.", "Against the structure on which the magnetic orders were first compared, the lowest one's relaxation strains the crystal by up to 1.1% and shifts atoms by up to 0.15 Å.", "Without a U, the gap in r²SCAN of a compound with moments on an open d shell can be several times too narrow."]}, "run_times": {"this_calculation": ["HSE06 single point (28 atoms, 32 k-points, spin-polarised): 2.1 min on 16 vCPUs (AMD EPYC).", "PBEsol+U DFPT permittivity and Born charges with their ground state (28 atoms, 96 k-points, further k-points of its own for the field's response, spin-polarised): 4.9 min on 16 vCPUs (AMD EPYC).", "pydefect, image-charge correction: 1 s on 4 vCPUs (Intel Xeon).", "HSE06 ΔSCF core-level binding energy from a ground state and a core-hole run, out of memory (112 atoms, 8 k-points, spin-polarised): 30 s on 32 vCPUs (AMD EPYC).", "Together these used 2.1 vCPU-hours."]}}